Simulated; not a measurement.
{"formula": "Sc4Co3Ni", "space_group": "P4/mmm", "property": "optical response and colour of a metal", "method": {"name": "r²SCAN", "program": "dft", "known_error": "In our tests on 21 metals, its reflectance near 633 nm missed the measured one by 4 percentage points in the median, but by 19 to 28 in copper, TiN and AuAl₂, and in an earlier test by 38 in VN."}, "notes": ["The spectrum is that of independent particles, without local fields or spin–orbit coupling. The free electrons' damping isn't calculated, but taken as 0.1 eV. The transitions between bands are smeared by 0.1 eV, and their lifetimes, which would smooth peaks and dips, are left out.", "A reflectance is a flat surface's at normal incidence, and the colour is that of its mirror reflection in daylight. They and ε are means over polarisations. The film is free-standing and has that mean ε, and the sunlight is AM1.5G. The sphere is far smaller than the wavelength, and a value for a range is a mean over photon energy. The dip is the lowest clear local minimum from 390 to 750 nm, and its place is only rough.", "These are the figures of the magnetic order that is given, and can change much with that order. The plasma energy and colour can be far off if the moments are false.", "The lowest plasmon is taken as the first energy at which ε₁ rises through zero with an ε₂ under 2, or under 5 if that zero is sharp. The strongest peak of energy loss can lie far higher. Over 8 eV ε₁ often grazes zero, so the plasmon can be many eV wide, and another zero could have counted. Its energy hasn't been tested against measurement.", "The remaining notes are on the crystal's structure and ground state.", "r²SCAN can give a metal moments that are too large, or that the real one lacks, and can choose the wrong order."], "structure": {"cell": {"a": 4.453, "c": 6.304}, "sites": [["Sc", "4i", 0, 0.5, 0.2468], ["Co", "1a", 0, 0, 0], ["Co", "1b", 0, 0, 0.5], ["Co", "1c", 0.5, 0.5, 0], ["Ni", "1d", 0.5, 0.5, 0.5]], "relaxed_in": "r²SCAN", "starting_structure": "a calculated one from the Alexandria database"}, "values": {"unscreened_plasma_energy_of_free_electrons_eV": 4.7, "least_unscreened_plasma_energy_over_polarisations_eV": 4.63, "polarisation_of_plasmon_and_onset": "none, as they are those of the mean ε", "lowest_plasmon_eV": 13.77, "interband_onset_eV": null, "reflectance_percent": {"450 nm": 46, "550 nm": 43, "633 nm": 44, "650 nm": 44}, "permittivity_at_633_nm": {"ε1": 4.6, "ε2": 14}, "dip_in_reflectance": {"wavelength_nm": 560, "reflectance_percent": 43}, "interband_ε2": {"0.5 eV": 4.3, "0.75 eV": 9.1, "1 eV": 17, "1.25 eV": 19, "1.5 eV": 18, "2 eV": 14, "3 eV": 16, "5 eV": 9.2}, "colour_CIELAB": {"L*": 72, "a*": 1, "b*": -3, "C*": 3}, "sunlight_absorbed_by_an_opaque_piece_percent": 49, "daylight_through_a_10_nm_film_percent": 30, "width_of_hyperbolic_range_eV": 0.0, "absorption_of_a_small_sphere_in_water_um2_per_um3": {"400 to 700 nm": 13, "700 to 1350 nm": 7.1}, "mean_interband_ε2_from_800_to_2500_nm": 14}, "ground_state": {"method": "r²SCAN", "program": "dft", "energy_above_hull_meV_per_atom": 0, "magnetic_order": "ferromagnetic"}, "notes_on_the_results": {"notes": ["The free electrons' plasma energy is 4.70 eV (4.7 across c and 4.6 along c). The mean ε₁ first rises through zero at 0.92 eV, but with an ε₂ of 17 that is too damped to count as a plasmon. The lowest zero that is sharp, or has little loss, is the plasmon at 13.77 eV.", "Up to 8 eV, the mean ε₂ of the transitions between bands has local peaks of 19 at 1.2 eV, 16 at 2.6 eV and 15 at 4.4 eV. It is already over 1 at 0.3 eV, the lowest energy that is looked at, so no onset is given. A clear window, in which it stays under 1 just above the plasmon, is looked for only where the plasmon lies under 5 eV.", "The absorption of a small sphere of it in water has no strong, clear peak between 0.5 and 5 eV, but rises to 55 μm² per μm³ by 5 eV. The sphere's plasmon needs ε₁ near −3.5 and a small ε₂.", "From 4.21 eV to 4.28 eV, ε₁ is negative for one polarisation and positive for another. But to count as hyperbolic it has to be larger in size than ε₂ in both, and no such range is 0.05 eV wide. Within that stretch it comes nearest at 4.24 eV, where ε is 0.40 + 14i across c and −0.32 + 14i along c."]}, "run_times": {"this_property": ["r²SCAN single point with independent-particle optics (8 atoms, 720 k-points, 79 empty bands, k·p interpolation between the k-points, spin-polarised): 58 min on 4 vCPUs (AMD EPYC)."]}}